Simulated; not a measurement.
{"material": "amorphous Hf₀.₆Ti₀.₄O₂ on monolayer MoSe₂", "family": "amorphous insulators on monolayer channels", "design": {"channel": "MoSe2", "host": "Hf", "guest": "Ti", "share": 0.4, "nitrogen": 0}, "what": "one cell of amorphous Hf₀.₆Ti₀.₄O₂", "formula": "Hf21Ti14O70", "method": "Quenched from the melt with the learned potential PET-MAD, which also gave the vibrations, and relaxed with its cell in r²SCAN (our DFT code). The gap with vibrations is from one snapshot, so its difference from the gap at rest is noisy. A gap is at Γ. It passes over one filled level for every 20 anions, and up to as many empty ones that are spread over fewer than ten atoms. The optical permittivity is from r²SCAN in VASP.", "check_against_measurements": {"summary": "This method failed its check, against 20 barriers for holes by photoemission on MoS₂ and WS₂ of one or more layers. A change of insulator was 1.31 eV off (root mean square), where 0.5 was allowed and predicting no change gives 1.28. The values were 1.0 eV off, and the worst, one each of TiO₂ and ZnO, 2.5 eV. Three changes of channel on silica were 0.95 eV off, against 0.57. Six conduction edges by internal photoemission were from 0.4 eV too low to 1.4 eV too high. These figures are from before hydrogen was tethered to the anions in the melt. The channel's gap, which the barrier for electrons subtracts, is unchecked, as are the density, the permittivity and the bonds.", "properties": {}}, "caveats": ["By our own rule, a cell is partly crystallised if its cations' strongest Bragg peak is over half a perfect crystal's. Glassy ones have 0.15 to 0.4 of it, and some lie between.", "The hybrid's gaps of these glasses can miss those of real films by about 2 eV either way. Silica's is 9.9 eV against a measured 8.9 (Afanas'ev and Stesmans, 2000)."], "quench_ps": 14.1, "partly_crystallised": false, "density_g_cm3": 6.626, "optical_permittivity_zz": 4.21, "gap_ev": {"r2scan": 3.809, "hse06": 5.07, "dielectric_dependent_pbe0": 5.717, "dielectric_dependent_pbe0_with_vibrations": 5.553}, "cations": {"Hf": {"anions_around": 6.333, "median_bond_angstrom": 2.107}, "Ti": {"anions_around": 5.357, "median_bond_angstrom": 1.931}}, "largest_force_left_ev_angstrom": 0.041, "structure_from_learned_potential": {"lattice_angstrom": [[11.14, 0.0, 0.0], [0.0, 11.14, 0.0], [0.0, 0.0, 11.14]], "sites_fractional": [["O", 0.2468, 0.1581, 0.8523], ["O", 0.9149, 0.673, 0.9579], ["O", 0.2538, 0.7737, 0.6603], ["O", 0.4311, 0.0034, 0.6842], ["O", 0.8109, 0.458, 0.9343], ["O", 0.0794, 0.2462, 0.6316], ["O", 0.1188, 0.0214, 0.6925], ["Ti", 0.6671, 0.3719, 0.4949], ["Ti", 0.6235, 0.6723, 0.7451], ["O", 0.0746, 0.8282, 0.8745], ["Hf", 0.2522, 0.4719, 0.911], ["O", 0.6453, 0.3048, 0.6643], ["O", 0.4211, 0.8166, 0.2365], ["Ti", 0.9655, 0.3835, 0.9418], ["Ti", 0.2287, 0.7637, 0.8267], ["O", 0.6221, 0.7439, 0.295], ["Hf", 0.9103, 0.098, 0.062], ["O", 0.4723, 0.6896, 0.7124], ["O", 0.3676, 0.8751, 0.4426], ["O", 0.0189, 0.5303, 0.526], ["Hf", 0.9551, 0.6956, 0.7833], ["Hf", 0.3865, 0.4897, 0.4112], ["Hf", 0.6057, 0.0928, 0.0688], ["O", 0.2823, 0.5972, 0.2788], ["O", 0.1775, 0.2044, 0.4335], ["O", 0.5387, 0.2533, 0.1039], ["Hf", 0.7031, 0.9019, 0.9121], ["O", 0.0668, 0.4108, 0.2987], ["O", 0.6865, 0.9615, 0.3278], ["O", 0.6327, 0.8589, 0.7454], ["Hf", 0.4241, 0.8363, 0.6133], ["O", 0.3233, 0.8849, 0.8681], ["O", 0.2079, 0.8645, 0.2277], ["O", 0.8524, 0.8594, 0.7928], ["Ti", 0.2889, 0.7552, 0.3392], ["O", 0.1171, 0.3556, 0.8493], ["Hf", 0.4693, 0.4101, 0.1245], ["O", 0.2314, 0.4484, 0.5022], ["O", 0.7856, 0.6618, 0.1559], ["Hf", 0.1833, 0.6154, 0.5728], ["O", 0.3373, 0.4539, 0.7428], ["O", 0.5793, 0.8555, 0.5118], ["O", 0.621, 0.5015, 0.7778], ["Ti", 0.1092, 0.2034, 0.7882], ["Hf", 0.8011, 0.1152, 0.3557], ["Hf", 0.1443, 0.5156, 0.1827], ["Hf", 0.5442, 0.1461, 0.6361], ["O", 0.457, 0.0385, 0.2891], ["O", 0.81, 0.4175, 0.5737], ["O", 0.443, 0.1841, 0.5021], ["Ti", 0.0966, 0.0086, 0.2437], ["O", 0.5098, 0.5214, 0.2744], ["Hf", 0.763, 0.8396, 0.2102], ["Ti", 0.7537, 0.5942, 0.0045], ["O", 0.6821, 0.0524, 0.5839], ["O", 0.5681, 0.0311, 0.8947], ["O", 0.6318, 0.5136, 0.0967], ["O", 0.4093, 0.0359, 0.0491], ["O", 0.1418, 0.729, 0.4344], ["O", 0.9501, 0.8666, 0.243], ["O", 0.4425, 0.4243, 0.9376], ["O", 0.0759, 0.4881, 0.0126], ["Ti", 0.5337, 0.8858, 0.3579], ["Hf", 0.7596, 0.8965, 0.6128], ["O", 0.8949, 0.3119, 0.794], ["O", 0.9641, 0.1077, 0.2467], ["O", 0.6818, 0.2434, 0.4015], ["O", 0.3551, 0.6527, 0.4879], ["O", 0.8469, 0.7138, 0.3856], ["O", 0.9432, 0.7641, 0.5977], ["Hf", 0.0284, 0.0887, 0.5384], ["Ti", 0.6606, 0.5878, 0.2606], ["O", 0.0994, 0.9736, 0.4135], ["O", 0.4651, 0.2254, 0.7852], ["O", 0.0668, 0.6714, 0.1686], ["O", 0.8982, 0.0315, 0.6649], ["O", 0.0627, 0.9819, 0.0778], ["O", 0.6745, 0.7071, 0.9127], ["Ti", 0.3521, 0.9632, 0.1821], ["O", 0.5199, 0.4396, 0.5159], ["O", 0.9305, 0.2172, 0.4522], ["Hf", 0.8441, 0.596, 0.5257], ["O", 0.2675, 0.6471, 0.9318], ["Ti", 0.4808, 0.3937, 0.78], ["O", 0.8533, 0.5636, 0.7281], ["O", 0.8494, 0.8843, 0.0444], ["O", 0.8772, 0.9705, 0.4594], ["O", 0.1157, 0.6202, 0.7484], ["O", 0.7268, 0.509, 0.3919], ["Hf", 0.3887, 0.0511, 0.8613], ["Hf", 0.9854, 0.821, 0.419], ["Ti", 0.9937, 0.9748, 0.7842], ["Hf", 0.3379, 0.1816, 0.3615], ["O", 0.6341, 0.9065, 0.0911], ["Hf", 0.0107, 0.7992, 0.0647], ["O", 0.3748, 0.339, 0.2924], ["O", 0.7126, 0.6973, 0.6061], ["O", 0.2877, 0.4377, 0.09], ["O", 0.0001, 0.103, 0.8827], ["O", 0.2409, 0.0909, 0.225], ["Hf", 0.0692, 0.354, 0.4661], ["O", 0.7628, 0.0776, 0.9574], ["Ti", 0.7785, 0.4062, 0.7432], ["O", 0.7562, 0.1212, 0.1763], ["O", 0.9506, 0.2713, 0.0497]]}, "structure_after_r2scan": {"lattice_angstrom": [[11.19, -0.084, -0.059], [-0.084, 11.093, 0.089], [-0.059, 0.089, 11.182]], "sites_fractional": [["O", 0.2522, 0.1607, 0.8515], ["O", 0.9112, 0.6743, 0.9583], ["O", 0.2535, 0.7741, 0.6596], ["O", 0.4299, 0.9977, 0.6865], ["O", 0.8112, 0.4568, 0.9398], ["O", 0.0786, 0.2485, 0.6318], ["O", 0.1199, 0.0225, 0.6929], ["Ti", 0.6636, 0.3712, 0.4928], ["Ti", 0.6221, 0.6729, 0.745], ["O", 0.0737, 0.8256, 0.8745], ["Hf", 0.2558, 0.4637, 0.9121], ["O", 0.6432, 0.3033, 0.6613], ["O", 0.4201, 0.8183, 0.2383], ["Ti", 0.9649, 0.3844, 0.9399], ["Ti", 0.2264, 0.7596, 0.8246], ["O", 0.6217, 0.745, 0.295], ["Hf", 0.9091, 0.0972, 0.0606], ["O", 0.4725, 0.6873, 0.7073], ["O", 0.3652, 0.8812, 0.4399], ["O", 0.0151, 0.5314, 0.5224], ["Hf", 0.9524, 0.6959, 0.7828], ["Hf", 0.3842, 0.4943, 0.411], ["Hf", 0.6065, 0.0908, 0.0686], ["O", 0.2799, 0.5995, 0.28], ["O", 0.1795, 0.2072, 0.4368], ["O", 0.5371, 0.2488, 0.1111], ["Hf", 0.7023, 0.9003, 0.9146], ["O", 0.0692, 0.4118, 0.2961], ["O", 0.6884, 0.9628, 0.3278], ["O", 0.6356, 0.8558, 0.7461], ["Hf", 0.4218, 0.8343, 0.6071], ["O", 0.3161, 0.8827, 0.8721], ["O", 0.2082, 0.8683, 0.2284], ["O", 0.8529, 0.8603, 0.7946], ["Ti", 0.2877, 0.7578, 0.3387], ["O", 0.1157, 0.3539, 0.8487], ["Hf", 0.4701, 0.406, 0.1283], ["O", 0.23, 0.4534, 0.5037], ["O", 0.7834, 0.664, 0.1569], ["Hf", 0.1791, 0.6173, 0.5711], ["O", 0.3386, 0.443, 0.7458], ["O", 0.578, 0.8553, 0.5108], ["O", 0.6206, 0.499, 0.7787], ["Ti", 0.1137, 0.2027, 0.7876], ["Hf", 0.803, 0.1189, 0.3527], ["Hf", 0.1473, 0.5155, 0.1784], ["Hf", 0.5443, 0.142, 0.6395], ["O", 0.4601, 0.0411, 0.2885], ["O", 0.805, 0.4191, 0.573], ["O", 0.4452, 0.1826, 0.5045], ["Ti", 0.0965, 0.0095, 0.2423], ["O", 0.5051, 0.5255, 0.2725], ["Hf", 0.7665, 0.8395, 0.2144], ["Ti", 0.7533, 0.5923, 0.0069], ["O", 0.6822, 0.0521, 0.5894], ["O", 0.5661, 0.0225, 0.8967], ["O", 0.6325, 0.5096, 0.1006], ["O", 0.409, 0.0351, 0.0492], ["O", 0.1394, 0.7311, 0.4327], ["O", 0.9566, 0.8628, 0.2433], ["O", 0.4439, 0.4165, 0.9415], ["O", 0.0801, 0.487, 0.0083], ["Ti", 0.5361, 0.8876, 0.3561], ["Hf", 0.7608, 0.8978, 0.6145], ["O", 0.8903, 0.3137, 0.7949], ["O", 0.9647, 0.1061, 0.245], ["O", 0.6847, 0.2448, 0.3986], ["O", 0.3542, 0.6581, 0.487], ["O", 0.8426, 0.7213, 0.3873], ["O", 0.9433, 0.7654, 0.5987], ["Hf", 0.0313, 0.0917, 0.5372], ["Ti", 0.657, 0.5886, 0.2594], ["O", 0.1002, 0.977, 0.4141], ["O", 0.4715, 0.2187, 0.7902], ["O", 0.0726, 0.6716, 0.1598], ["O", 0.9012, 0.0309, 0.6625], ["O", 0.0634, 0.9848, 0.0766], ["O", 0.6715, 0.7037, 0.915], ["Ti", 0.3516, 0.9672, 0.1843], ["O", 0.5193, 0.4421, 0.5111], ["O", 0.9334, 0.2201, 0.4489], ["Hf", 0.8415, 0.5977, 0.5249], ["O", 0.2754, 0.6391, 0.9212], ["Ti", 0.4818, 0.3884, 0.7855], ["O", 0.8535, 0.5614, 0.7277], ["O", 0.8493, 0.8877, 0.0478], ["O", 0.878, 0.9746, 0.458], ["O", 0.1103, 0.6221, 0.7448], ["O", 0.7253, 0.5113, 0.3908], ["Hf", 0.3883, 0.0468, 0.8619], ["Hf", 0.9855, 0.8254, 0.4221], ["Ti", 0.995, 0.9747, 0.7841], ["Hf", 0.3374, 0.1808, 0.3651], ["O", 0.6359, 0.9061, 0.0941], ["Hf", 0.0092, 0.8006, 0.0621], ["O", 0.3741, 0.3397, 0.2978], ["O", 0.7141, 0.6973, 0.6082], ["O", 0.2901, 0.4372, 0.0922], ["O", 0.0009, 0.1033, 0.8802], ["O", 0.2424, 0.094, 0.2266], ["Hf", 0.07, 0.3575, 0.4639], ["O", 0.7609, 0.0785, 0.9564], ["Ti", 0.7745, 0.4053, 0.7413], ["O", 0.758, 0.1228, 0.174], ["O", 0.9525, 0.2706, 0.0485]]}, "run_times": ["r²SCAN and HSE06 on the channel in our DFT code, 2 runs (3 to 12 atoms): 10 to 58 s each on 16 vCPUs (AMD EPYC).", "melt, quench and vibrations of the glass with PET-MAD, 6 runs (105 atoms): 1,919 to 3,175 s each on 4 vCPUs (AMD EPYC).", "r²SCAN relaxation of the glass in our DFT code, 6 runs (105 atoms): 136 to 359 s each on 16 vCPUs (AMD EPYC).", "levels of the glass in our DFT code, once with HSE06 and twice with dielectric-dependent PBE0, 6 runs (105 atoms): 445 to 846 s each on 16 vCPUs (AMD EPYC, Intel Xeon).", "melt and quench of the film with PET-MAD, 16 runs (132 atoms): 1,866 to 3,560 s each on 4 vCPUs (AMD EPYC).", "relaxation of the sheet on the film with PET-MAD and D3, 16 runs (168 atoms): 516 to 724 s each on 4 vCPUs (AMD EPYC).", "r²SCAN+rVV10 relaxation of the stack in our DFT code, 16 runs (168 atoms): 108 to 250 s each on 16 vCPUs (AMD EPYC, Intel Xeon)."]}